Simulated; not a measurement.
{"formula": "PbTiO3", "space_group": "Pm-3m", "property": "phonon spectrum", "method": {"name": "harmonic phonons by finite displacements in r²SCAN", "program": "Our DFT code for the forces and phonopy 4.13 for the interpolation, with our own scripts for the force constants and sums", "known_error": "In our tests of r²SCAN, 11 of 136 crystals with a measured structure had an imaginary mode, and in 7 crystals whose lowest mode was at 20i to 73i cm⁻¹, VASP's lay within 9 cm⁻¹ of it."}, "notes": ["The force constants are from frozen waves at 6 distinct wavevectors, on a superlattice that is at least 13 Å across.", "The LO–TO splitting is from Born charges and ε∞ found by perturbation theory in our DFT code with r²SCAN.", "The optical frequencies at Γ are without the shift of the longitudinal modes.", "The zone's boundary is listed only where a wave doubles the cell.", "The dispersion's lines are in the reciprocal axes of the conventional cell, and run from Γ up to the wave that doubles the primitive cell. A point with * is interpolated, which is least sure for the lowest branches, and can make a real mode imaginary. At ζ = 0 the longitudinal modes have their shift for that direction.", "A negative frequency is an imaginary one.", "The vibrations are calculated without spin–orbit coupling, which can shift them with such heavy atoms.", "The remaining notes are on the crystal's structure and ground state.", "A real form can lie above another if it is made at high pressure or temperature. DFT can also misrank two forms, as r²SCAN puts rutile above anatase, and hcp Co above bcc.", "The gap in r²SCAN is typically 20 to 30% too narrow, by our tests."], "caution": "Some of these results are doubtful; see the notes after them.", "values": {"has_imaginary_modes": true, "most_imaginary_frequency_cm-1": -171, "most_imaginary_at": "Γ", "highest_frequency_cm-1": 806, "optical_frequencies_at_gamma_cm-1": [-171, -171, -171, 102, 102, 102, 243, 243, 243, 485, 485, 485], "highest_longitudinal_frequency_at_gamma_cm-1": 672, "frequencies_at_zone_boundary_cm-1": {"R": [-57, -57, -57, 56, 56, 56, 380, 380, 380, 401, 401, 401, 440, 440, 806], "X": [-44, -44, 32, 32, 109, 167, 167, 266, 278, 290, 290, 458, 458, 513, 702], "M": [27, 27, 30, 42, 43, 232, 232, 314, 314, 402, 423, 423, 449, 467, 770]}, "dispersion_cm-1": {"(ζ, 0, 0)": {"ζ = 0": [-171, -171, 0, 0, 0, 93, 102, 102, 243, 243, 243, 434, 485, 485, 672], "ζ = 1/8*": [-152, -152, 38, 38, 55, 104, 104, 133, 249, 250, 250, 443, 482, 482, 687], "ζ = 1/4*": [-108, -108, 68, 68, 84, 116, 116, 200, 262, 266, 266, 467, 473, 473, 710], "ζ = 3/8*": [-69, -69, 59, 59, 102, 151, 151, 248, 274, 283, 283, 463, 463, 497, 711], "ζ = 1/2": [-44, -44, 32, 32, 109, 167, 167, 266, 278, 290, 290, 458, 458, 513, 702]}, "(ζ, ζ, 0)": {"ζ = 0": [-171, -171, 0, 0, 0, 93, 102, 102, 243, 243, 243, 434, 485, 485, 672], "ζ = 1/8*": [-133, -112, 55, 55, 60, 106, 147, 165, 240, 256, 269, 447, 479, 487, 690], "ζ = 1/4": [-69, -43, 63, 70, 123, 179, 222, 227, 282, 293, 318, 459, 466, 487, 729], "ζ = 3/8*": [-23, 12, 45, 49, 100, 224, 241, 269, 305, 381, 386, 427, 466, 478, 759], "ζ = 1/2": [27, 27, 30, 42, 43, 232, 232, 314, 314, 402, 423, 423, 449, 467, 770]}, "(ζ, ζ, ζ)": {"ζ = 0": [-171, -171, 0, 0, 0, 93, 102, 102, 243, 243, 243, 434, 485, 485, 672], "ζ = 1/8*": [-94, -94, 57, 71, 71, 163, 163, 166, 230, 275, 275, 450, 484, 484, 695], "ζ = 1/4*": [18, 18, 42, 140, 140, 183, 275, 275, 283, 334, 334, 454, 475, 475, 756], "ζ = 3/8*": [47, 50, 50, 93, 97, 97, 357, 357, 360, 376, 376, 419, 454, 454, 799], "ζ = 1/2": [-57, -57, -57, 56, 56, 56, 380, 380, 380, 401, 401, 401, 440, 440, 806]}}, "density_of_states": {"bin_width_cm-1": 50, "percent_of_modes": [13, 7, 7, 9, 8, 8, 9, 7, 5, 16, 0, 0, 0, 0, 3, 3, 0], "percent_imaginary": 5.9}, "mean_frequency_cm-1": null, "zero_point_energy_meV_per_atom": null, "vibrational_entropy_J_per_K_mol_atoms": null, "isochoric_heat_capacity_J_per_K_mol_atoms": null}, "measured": ["Measured on PbTiO3 (tetragonal, P4mm): highest zone-centre phonon 794 cm⁻¹ (single crystal, A1(LO3) mode, Raman).", "Measured on PbTiO3 (tetragonal perovskite, P4mm): highest zone-centre phonon 626.8 cm⁻¹ (ceramic, 300 K, unpolarised Raman)."], "structure": {"cell": {"a": 3.935}, "sites": [["Pb", "1a", 0, 0, 0], ["Ti", "1b", 0.5, 0.5, 0.5], ["O", "3c", 0, 0.5, 0.5]], "relaxed_in": "r²SCAN", "starting_structure": "a measured one from the Crystallography Open Database"}, "ground_state": {"method": "r²SCAN", "program": "our DFT code", "energy_above_hull_meV_per_atom": 30, "magnetic_order": "none"}, "notes_on_the_results": {"notes": ["There are imaginary modes at 4 of the 6 wavevectors that were calculated. The lowest calculated mode is 171i cm⁻¹ at Γ. It has 79% of its kinetic energy on O and 16% on Ti. O moves furthest. So the crystal would distort at 0 K, unless zero-point motion prevents it. Heat can make such a structure stable, which harmonic phonons can't show.", "The sums over the modes don't count as values, since they need every mode to be real. With every imaginary mode, which is 5.9% of all, taken as a real one of the same size, the sums over the zone give a mean frequency of 276 cm⁻¹, a zero-point energy of 51.3 meV per atom, and at 298 K an entropy of 29.6 and a heat capacity of 20.7 J/(K·mol of atoms). The lowest gap in the spectrum runs from 513 to 672 cm⁻¹.", "The remaining notes are on the crystal's structure and ground state.", "The crystal lies 30 meV per atom above another structure of this formula, a measured one (COD 2107521) in space group P4mm."]}, "run_times": {"this_property": ["Our DFT code, r²SCAN single point, 10 runs: from 5 s (5 atoms, 8×8×8 k-mesh) to 33 s (10 atoms, 256 k-points) on 4 vCPUs (AMD EPYC), summing to 3.3 min.", "Our DFT code, r²SCAN single point, 6 runs (20 atoms, 128 k-points): 12 to 20 s each on 16 vCPUs, summing to 1.8 min.", "Our DFT code, r²SCAN DFPT permittivity and Born charges with their ground state (5 atoms, 256 k-points, 256-point k-mesh for the density and further k-points of its own for the field's response): 6 s on 4 vCPUs (AMD EPYC).", "phonopy, phonon spectrum and thermal properties from given force constants (5 atoms): 2 s on 4 vCPUs (AMD EPYC).", "phonopy, phonon density of states from given force constants (5 atoms): 3 s on 4 vCPUs (AMD EPYC).", "phonopy, phonon dispersion from given force constants (5 atoms): 2 s on 4 vCPUs (AMD EPYC).", "Together these used 42 vCPU-minutes."]}}